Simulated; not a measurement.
{"formula": "MgAu2Bi", "space_group": "P4/mmm", "property": "electric field gradients and quadrupole couplings", "method": {"name": "r²SCAN", "program": "dft", "known_error": "These runs use's own PAW data, which differ from the ground state's."}, "notes": ["Spin–orbit coupling is left out, which can move the gradients at and beside Au and Bi. In our tests it moved some heavy elements' by next to nothing, and Bi's in Bi₂Se₃ by over half."], "caution": "Some of these results are doubtful; see the notes after them.", "structure": {"cell": {"a": 3.45, "c": 7.007}, "sites": [["Mg", "1a", 0, 0, 0], ["Au", "2h", 0.5, 0.5, 0.2028], ["Bi", "1b", 0, 0, 0.5]], "relaxed_in": "r²SCAN", "starting_structure": "a calculated one from the Alexandria database"}, "values": {"sites": {"Mg": {"Vzz_1e21_V_per_m2": 1.06, "asymmetry": 0.0, "isotope": "25Mg", "quadrupole_coupling_size_MHz": 5.1, "highest_NQR_line_MHz": 1.53}, "Au": {"Vzz_1e21_V_per_m2": -13.6, "asymmetry": 0.0, "isotope": "197Au", "quadrupole_coupling_size_MHz": 179, "highest_NQR_line_MHz": 89.7}, "Bi": {"Vzz_1e21_V_per_m2": -7.77, "asymmetry": 0.0, "Vzz_axis": "along c (towards a neighbouring Mg)", "isotope": "209Bi", "quadrupole_coupling_size_MHz": 79.3, "highest_NQR_line_MHz": 13.2}}}, "ground_state": {"method": "r²SCAN", "program": "dft", "energy_above_hull_meV_per_atom": 104, "magnetic_order": "none"}, "notes_on_the_results": {"notes": ["The gradients are for atoms at rest. Vzz is the tensor's principal value of largest size. A coupling is the size of eQVzz/h, for the isotope's tabulated quadrupole moment Q (Stone, IAEA, INDC(NDS)-0833, 2021, and for Bi arXiv:2503.19488).", "By Löwdin's projections in the DFT code, Bi's p orbital along the axis of Vzz holds 1.27 electrons, and the two across it 1.08 each on average. These counts move charge from anions to cations, so they compare only between sites with like neighbours, and to about 0.03 electron. In our tests an imbalance of under 0.2 electron followed the gradient poorly.", "The gradient at Au is less sure than the known error says. Those of linear gold(I) were 11 to 38% too small, and those of square-planar gold(III) up to 1.9 mm/s off, most of all where the measured one is near zero.", "At Mg and Au, a coarser mesh of k-points may change the gradient by up to a quarter, or by 0.04 × 10²¹ V/m² where it is small."]}, "run_times": {"this_property": ["r²SCAN single point with electric field gradients (4 atoms, 11,638 k-points): 56 s on 4 vCPUs (Intel Xeon).", "r²SCAN single point with electric field gradients on a coarser k-mesh as a check (4 atoms, 4,624 k-points): 49 s on 4 vCPUs (Intel Xeon).", "r²SCAN single point (4 atoms, 2,560 k-points): 23 s on 4 vCPUs (AMD EPYC).", "Together these used 8.5 vCPU-minutes."]}}